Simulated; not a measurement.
{"formula": "CHKN2", "space_group": "P2_12_12_1", "property": "dielectric response", "method": {"name": "r²SCAN perturbation theory for the field, and r²SCAN+rVV10 finite displacements for the vibrations, at 0 K", "program": "dft"}, "notes": ["Harmonic stretches of bonds to H lie several per cent above the real ones.", "Any group that turns in the real crystal, and would add to the static permittivity, is held here in one orientation.", "The indices and the reflectance, at normal incidence, hold well below the gap and above the vibrations, and the polarisability is by Clausius and Mossotti's relation. A single permittivity is a mean over directions, and the single index and the reflectance follow from the mean electronic permittivity. The principal indices are listed lowest first, and the birefringence is their spread.", "Tensors have x along a and y in the plane of a and b, and a Born tensor is that of the atom at its site's listed position, with a row for each direction of the field. An element's sites are numbered in the structure's order.", "The listed frequencies are harmonic, at Γ and transverse, with each degenerate set given once. Stability away from Γ wasn't calculated.", "The static permittivity is for a cell that keeps its shape, so it leaves out any part from a piezoelectric strain.", "The remaining notes are on the crystal's structure and ground state.", "The gap in r²SCAN+rVV10 is typically 20 to 30% too narrow, by our tests."], "caution": "Some of these results are doubtful; see the notes after them.", "structure": {"cell": {"a": 7.059, "b": 8.863, "c": 8.89}, "sites": [["K", "4a", 0.0087, 0.2463, 0.1452], ["K", "4a", 0.2384, 0.106, 0.5094], ["C", "4a", 0.0185, 0.2548, 0.8097], ["C", "4a", 0.2291, 0.4413, 0.4951], ["N", "4a", 0.114, 0.4335, 0.3972], ["N", "4a", 0.1152, 0.8499, 0.703], ["N", "4a", 0.1324, 0.1574, 0.8301], ["N", "4a", 0.1371, 0.5607, 0.0908], ["H", "4a", 0.0752, 0.9533, 0.7442], ["H", "4a", 0.1729, 0.5209, 0.1955]], "relaxed_in": "r²SCAN+rVV10", "starting_structure": "a measured one from the Crystallography Open Database"}, "values": {"static_permittivity": 6.02, "electronic_permittivity": 2.54, "ionic_permittivity": 3.48, "refractive_index": 1.59, "principal_refractive_indices": [1.586, 1.59, 1.602], "birefringence": 0.016, "reflectance_below_the_gap": 0.052, "electronic_polarisability_Å3_per_formula_unit": 5.62, "static_permittivity_tensor": [[4.84, 0, 0], [0, 6.61, 0], [0, 0, 6.62]], "electronic_permittivity_tensor": [[2.57, 0, 0], [0, 2.52, 0], [0, 0, 2.53]], "born_charges_e": [{"site": "K1", "mean": 1.2, "tensor": [[1.27, 0.15, 0.02], [0.14, 1.07, 0.02], [-0.03, 0.03, 1.26]]}, {"site": "K2", "mean": 1.2, "tensor": [[1.27, -0.01, -0.15], [0, 1.26, -0.01], [-0.15, 0.03, 1.06]]}, {"site": "C1", "mean": 1.02, "tensor": [[1.38, -1.49, 0.28], [-1.86, 1.68, -0.32], [0.24, -0.23, -0.01]]}, {"site": "C2", "mean": 1.02, "tensor": [[1.4, 0.08, 1.51], [0.03, -0.05, 0], [1.88, 0.07, 1.71]]}, {"site": "N1", "mean": -1.35, "tensor": [[-1.4, -0.1, -0.66], [-0.01, -0.79, 0.05], [-0.67, 0.03, -1.86]]}, {"site": "N2", "mean": -1.42, "tensor": [[-1.5, -0.81, -0.12], [-1.24, -1.94, -0.25], [-0.2, -0.14, -0.82]]}, {"site": "N3", "mean": -1.34, "tensor": [[-1.39, 0.64, -0.17], [0.67, -1.83, 0.08], [-0.09, 0.05, -0.81]]}, {"site": "N4", "mean": -1.43, "tensor": [[-1.52, -0.04, 0.81], [-0.1, -0.8, 0.03], [1.25, 0.09, -1.96]]}, {"site": "H1", "mean": 0.55, "tensor": [[0.24, 0.06, 0.03], [0.22, 1.02, 0.25], [0.06, 0.13, 0.38]]}, {"site": "H2", "mean": 0.56, "tensor": [[0.25, 0.06, -0.05], [0.08, 0.38, -0.14], [-0.22, -0.24, 1.04]]}], "infrared_active_frequencies_cm-1": [73, 75, 78, 78, 78, 84, 85, 86, 89, 91, 101, 105, 115, 118, 120, 126, 134, 138, 142, 144, 148, 149, 152, 153, 154, 156, 158, 160, 160, 178, 179, 180, 181, 182, 183, 194, 199, 200, 203, 218, 224, 225, 227, 231, 234, 584, 589, 590, 593, 594, 596, 597, 597, 608, 612, 612, 613, 723, 724, 732, 733, 737, 738, 1077, 1096, 1111, 1120, 1133, 1133, 1230, 1231, 1232, 1233, 1243, 1243, 2134, 2138, 2148, 2162, 2176, 2181, 3265, 3274, 3296, 3301, 3304, 3309], "permittivity_that_each_adds": [0.03, 0.07, 0.0, 0.3, 0.27, 0.0, 0.1, 0.0, 0.0, 0.17, 0.02, 0.0, 0.08, 0.22, 0.01, 0.0, 0.01, 0.0, 0.01, 0.03, 0.08, 0.0, 0.08, 0.02, 0.0, 0.01, 0.47, 0.37, 0.0, 0.0, 0.0, 0.0, 0.13, 0.49, 0.0, 0.02, 0.01, 0.0, 0.01, 0.01, 0.0, 0.0, 0.02, 0.05, 0.06, 0.01, 0.0, 0.01, 0.01, 0.02, 0.0, 0.0, 0.02, 0.0, 0.0, 0.0, 0.0, 0.01, 0.01, 0.0, 0.0, 0.0, 0.0, 0.04, 0.04, 0.02, 0.0, 0.0, 0.0, 0.0, 0.0, 0.0, 0.0, 0.0, 0.0, 0.02, 0.02, 0.0, 0.03, 0.0, 0.0, 0.01, 0.01, 0.0, 0.0, 0.0, 0.0], "other_optical_frequencies_cm-1": [24, 33, 64, 65, 86, 87, 99, 123, 130, 155, 157, 172, 179, 180, 223, 247, 585, 588, 597, 604, 722, 730, 1076, 1103, 1242, 1242, 2123, 2126, 3265, 3274], "highest_polar_longitudinal_frequency_cm-1": 3309}, "ground_state": {"method": "r²SCAN+rVV10", "program": "dft", "energy_above_hull_meV_per_atom": 21, "magnetic_order": "none"}, "notes_on_the_results": {"notes": ["Of the 3.48 that the ions add to the mean permittivity, 0.49 comes from the vibration at 182 cm⁻¹ (kinetic energy 47% K, 38% N and 14% C), 0.47 from that at 158 cm⁻¹ (46% N, 39% K and 14% C) and 0.37 from that at 160 cm⁻¹ (53% N, 35% K and 12% C). The lowest vibration that adds 0.1 or more is at 78 cm⁻¹ (47% K, 37% N and 14% C), and adds 0.30. The polar vibrations' mean frequency, weighted by what each adds and taken over inverse squares, is 124 cm⁻¹. That leaves out those under 78 cm⁻¹, which together add only 0.10.", "The lowest optical vibration's kinetic energy is 52% N and 38% K, and the highest one's 93% H.", "The lowest vibration at Γ, at 24 cm⁻¹, is too near zero to tell whether the crystal would distort."], "on_the_method": {"known_error": "In our tests against measurements, in r²SCAN, electronic permittivities of main-group and closed-shell compounds were typically 4% too high (65 crystals), and static ones under 20 were 4% off (85, mostly measured at room temperature), but no tested crystal was molecular or hydrogen-bonded."}}, "run_times": {"this_property": ["r²SCAN+rVV10 finite-difference Γ-point phonons with their ground state (40 atoms, 16 k-points): 8.8 min on 16 vCPUs (Intel Xeon).", "r²SCAN DFPT permittivity and Born charges with their ground state (40 atoms, 16 k-points, further k-points of its own for the field's response): 19 s on 16 vCPUs (AMD EPYC).", "Together these used 2.4 vCPU-hours."]}}